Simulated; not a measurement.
{"formula": "VMo2B2", "space_group": "Cmmm", "property": "orbital make-up of the electronic states", "method": {"name": "r²SCAN, with Löwdin's projections of the states", "program": "our DFT code", "known_error": "In our tests on 61 crystals, our DFT code and VASP agreed within 0.05 eV on a centre and 1 point on a share nine times in ten, but another choice of orbitals often changes a share by 10 to 60% of itself, and typically moves a centre by 0.1 eV, or by 0.3 for an early metal's d and 0.7 for a metal's p."}, "notes": ["Our DFT code projects the states on free atoms' orbitals, made orthogonal by Löwdin's method, and our own script averages over energy, so counts and shares are approximate.", "A shell's centre is the mean energy of the middle 80% of its filled states, over all its element's atoms, and its marks are the means around their 10% and 90% points. Its count includes its share of the bonds, so a formally empty shell has one too.", "Energies are from the Fermi level, and states are counted down to −17 eV. A shell may have gaps between its marks, so its centre is a mean and needn't be a level. Weight in a distant band can pull a mark far out, and the centre too.", "Densities of states are of both spins, and are converged to about 5%, except beside narrow peaks and in dips. Those at the Fermi level are averaged over about 0.1 eV, so beside a steep edge they take in its tail.", "The rest of the states lies in shells that aren't named, such as most elements' outer s, or in no orbital, as between the atoms. Most metals' empty p shells aren't projected on, so their neighbours' counts and shares take in part of that weight."], "caution": "The crystal's structure or ground state is in some doubt; see the notes after the results.", "structure": {"cell": {"a": 3.075, "b": 11.369, "c": 3.116}, "sites": [["V", "2a", 0, 0, 0], ["Mo", "4j", 0, 0.3616, 0.5], ["B", "4i", 0, 0.2056, 0]], "relaxed_in": "r²SCAN", "starting_structure": "a calculated one from the Alexandria database"}, "values": {"filled_shells": {"V 3d": {"electrons_per_atom": 3.8, "centre_eV": -2.22, "lower_mark_eV": -4.5, "upper_mark_eV": -0.5}, "Mo 4d": {"electrons_per_atom": 5.2, "centre_eV": -3.51, "lower_mark_eV": -7.1, "upper_mark_eV": -1.2}, "B 2p": {"electrons_per_atom": 2.5, "centre_eV": -5.33, "lower_mark_eV": -9.4, "upper_mark_eV": -2.4}}, "states_at_the_fermi_level_per_eV_per_atom": 0.42, "mean_states_per_eV_per_atom_in_ranges_from_the_fermi_level": {"−1.5 to 0 eV": 0.33, "−0.3 to 0 eV": 0.42, "0 to 0.3 eV": 0.45, "0 to 1.5 eV": 0.63}, "shares_at_the_fermi_level_percent": {"V 3d": 46, "Mo 4d": 44, "B 2p": 6, "the rest": 4}, "states_at_the_fermi_level_per_eV_per_atom_of_its_element": {"V 3d": 0.97, "Mo 4d": 0.46, "B 2p": 0.067}}, "ground_state": {"method": "r²SCAN", "program": "our DFT code", "energy_above_hull_meV_per_atom": 74, "magnetic_order": "none"}, "notes_on_the_results": {"notes": ["Within 1.5 eV of the Fermi level the density of states, per eV and atom and averaged over about 0.1 eV, is highest (1.08) at the upper end of that range. Within 1.5 eV of the Fermi level it is lowest (0.27) at −0.85 eV.", "The remaining notes are on the crystal's structure and ground state.", "The crystal lies 74 meV per atom above another structure of this formula, one built by analogy with a form of Mo₂CrB₂, in space group P4/mbm."]}, "run_times": {"this_property": ["Our DFT code, r²SCAN single point with density of states (5 atoms, 1,584 k-points, 10,164-point k-mesh for the density of states): 25 s on 16 vCPUs (Intel Xeon)."]}}